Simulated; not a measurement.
{"formula": "HfZr3O8", "space_group": "P-1", "property": "dielectric response", "method": {"name": "r²SCAN perturbation theory, at 0 K", "program": "dft", "known_error": "In our tests against measurements, in r²SCAN, electronic permittivities under 5, in transition metals' compounds, were typically 10% off (4 crystals), and static ones under 20 were 4% off (85, mostly measured at room temperature)."}, "notes": ["The indices and the reflectance, at normal incidence, hold well below the gap and above the vibrations, and the polarisability is by Clausius and Mossotti's relation. A single permittivity is a mean over directions, and the single index and the reflectance follow from the mean electronic permittivity. The principal indices are listed lowest first, and the birefringence is their spread.", "Tensors have x along a and y in the plane of a and b, and a Born tensor is that of the atom at its site's listed position, with a row for each direction of the field. An element's sites are numbered in the structure's order.", "The listed frequencies are harmonic, at Γ and transverse, with each degenerate set given once. Stability away from Γ wasn't calculated.", "The values leave out spin–orbit coupling.", "The remaining notes are on the crystal's structure and ground state.", "The gap in r²SCAN is typically 20 to 30% too narrow, by our tests."], "caution": "Some of these results are doubtful; see the notes after them.", "structure": {"cell": {"a": 5.144, "b": 5.322, "c": 10.43, "alpha": 89.94, "beta": 89.92, "gamma": 80.59}, "sites": [["Hf", "2i", 0.2236, 0.2091, 0.2291], ["Zr", "2i", 0.2233, 0.2091, 0.7292], ["Zr", "2i", 0.2245, 0.7098, 0.021], ["Zr", "2i", 0.224, 0.7095, 0.5214], ["O", "2i", 0.0488, 0.9766, 0.8782], ["O", "2i", 0.0497, 0.4786, 0.8709], ["O", "2i", 0.052, 0.9795, 0.3781], ["O", "2i", 0.0527, 0.4774, 0.3706], ["O", "2i", 0.4295, 0.3435, 0.583], ["O", "2i", 0.4305, 0.3447, 0.0842], ["O", "2i", 0.4308, 0.8467, 0.1667], ["O", "2i", 0.4322, 0.8427, 0.6669]], "relaxed_in": "r²SCAN", "starting_structure": "an ordered model of a disordered alloy, made by putting other elements into a structure from the Materials Project or the Crystallography Open Database and relaxing it with the learned potential PET-OMat"}, "values": {"static_permittivity": 19.4, "electronic_permittivity": 4.78, "ionic_permittivity": 14.7, "refractive_index": 2.19, "principal_refractive_indices": [2.126, 2.212, 2.218], "birefringence": 0.092, "reflectance_below_the_gap": 0.139, "electronic_polarisability_Å3_per_formula_unit": 18.7, "static_permittivity_tensor": [[21.8, -1.3, 0.1], [-1.3, 16.3, 0.1], [0.1, 0.1, 20.2]], "electronic_permittivity_tensor": [[4.86, -0.14, 0], [-0.14, 4.58, 0.01], [0, 0.01, 4.89]], "born_charges_e": [{"site": "Hf", "mean": 5.21, "tensor": [[5.38, -0.22, -0.39], [-0.23, 4.85, -0.35], [-0.14, -0.16, 5.41]]}, {"site": "Zr1", "mean": 5.29, "tensor": [[5.44, -0.19, -0.38], [-0.19, 4.89, -0.35], [-0.14, -0.14, 5.54]]}, {"site": "Zr2", "mean": 5.28, "tensor": [[5.48, -0.23, 0.37], [-0.27, 4.9, 0.34], [0.16, 0.18, 5.45]]}, {"site": "Zr3", "mean": 5.26, "tensor": [[5.46, -0.23, 0.38], [-0.21, 4.92, 0.38], [0.12, 0.16, 5.4]]}, {"site": "O1", "mean": -2.61, "tensor": [[-2.44, 0.02, -0.17], [0.06, -2.61, 0.44], [-0.23, 0.39, -2.79]]}, {"site": "O2", "mean": -2.61, "tensor": [[-2.45, 0.01, 0.2], [0.03, -2.58, -0.42], [0.24, -0.4, -2.79]]}, {"site": "O3", "mean": -2.6, "tensor": [[-2.43, 0.01, -0.18], [0.03, -2.6, 0.39], [-0.21, 0.37, -2.77]]}, {"site": "O4", "mean": -2.58, "tensor": [[-2.43, 0.01, 0.16], [0.03, -2.58, -0.39], [0.2, -0.35, -2.74]]}, {"site": "O5", "mean": -2.67, "tensor": [[-3.01, 0.2, 1.16], [0.18, -2.31, 0.69], [1.39, 0.67, -2.69]]}, {"site": "O6", "mean": -2.64, "tensor": [[-2.99, 0.24, 1.11], [0.23, -2.28, 0.66], [1.35, 0.63, -2.64]]}, {"site": "O7", "mean": -2.67, "tensor": [[-3.03, 0.21, -1.15], [0.18, -2.27, -0.68], [-1.4, -0.67, -2.71]]}, {"site": "O8", "mean": -2.65, "tensor": [[-2.97, 0.17, -1.11], [0.16, -2.31, -0.71], [-1.33, -0.68, -2.68]]}], "infrared_active_frequencies_cm-1": [112, 134, 159, 166, 200, 218, 221, 238, 247, 255, 263, 291, 295, 312, 329, 337, 343, 345, 381, 396, 400, 466, 474, 482, 490, 504, 543, 573, 580, 641, 712, 717, 756], "permittivity_that_each_adds": [0.0, 0.01, 0.04, 0.01, 0.24, 0.16, 1.45, 0.08, 0.19, 1.23, 0.11, 0.17, 0.09, 3.54, 0.16, 1.45, 1.6, 0.45, 0.05, 1.23, 1.13, 0.02, 0.07, 0.34, 0.49, 0.01, 0.0, 0.16, 0.03, 0.0, 0.01, 0.14, 0.0], "other_optical_frequencies_cm-1": [96, 105, 115, 147, 166, 175, 188, 206, 220, 229, 252, 285, 294, 295, 314, 326, 331, 339, 340, 372, 377, 383, 460, 468, 474, 497, 503, 537, 540, 551, 576, 609, 635, 713, 746, 754], "highest_polar_longitudinal_frequency_cm-1": 805}, "ground_state": {"method": "r²SCAN", "program": "dft", "energy_above_hull_meV_per_atom": 0, "magnetic_order": "none"}, "notes_on_the_results": {"notes": ["The k-mesh may be coarse for the vibrations. It wasn't refined further, since a small error in their forces would change the static permittivity by under 4%.", "Of the 14.7 that the ions add to the mean permittivity, 3.54 comes from the vibration at 312 cm⁻¹ (kinetic energy 81% O and 18% Zr), 1.60 from that at 343 cm⁻¹ (70% O and 29% Zr) and 1.45 from that at 221 cm⁻¹ (86% O and 14% Zr). The lowest vibration that adds 0.1 or more is at 200 cm⁻¹ (54% Hf, 27% Zr and 20% O), and adds 0.24. The polar vibrations' mean frequency, weighted by what each adds and taken over inverse squares, is 307 cm⁻¹.", "The lowest optical vibration's kinetic energy is 61% Hf, 23% Zr and 15% O, and the highest one's 89% O and 10% Zr.", "The structure's symmetry forbids piezoelectricity."]}, "run_times": {"this_property": ["r²SCAN DFPT Γ-point phonons, permittivity and Born charges with their ground state (24 atoms, 40 k-points, further k-points of its own for the field's response): 1.8 min on 16 vCPUs (Intel Xeon)."]}}